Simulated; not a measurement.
{"material": "amorphous SiO₂/largely crystalline HfO₂ with an oxide layer of 75% Pm and 25% Ce", "family": "dipole layers between amorphous silica and largely crystalline hafnia", "design": {"dopant": "Ce", "codopant": "Pm", "share": 75}, "added_cations_1e14_per_cm2": {"Ce": 1.81, "Pm": 5.44}, "method": "Learned potentials made this structure. NEP89 quenched the two films, and PET-MAD relaxed them, and then, with every mass set to 25 u, melted the middle of the stack at 5000 K, held it at 3200 K for 4.5 ps, cooled it to 1400 K in 9 ps and then to 100 K, and relaxed it. r²SCAN in our DFT code at 500 eV (PAW, Γ point, dipole correction) then relaxed it for up to 12 steps, towards 0.12 eV/Å. Atoms tagged 0 stayed where the potentials put them, and those tagged 2 moved as one body. The undoped stacks' and crystalline oxides' values were calculated beforehand in our DFT code, with the same PAW files. A threshold shift is the vacuum step of a blank, which is the same stack with a layer of HfO₂, less this stack's. The learned potential is poor for open 4f shells, so it melted La in place of Pm, and only the DFT relaxation tells the two apart. There Pm is trivalent, with its 4f electrons held in the core, so their levels are left out of the gap.", "check_against_measurements": "This method missed its check: for six elements, differences between mean shifts were 0.32 V off, where 0.25 was allowed and predicting no change gives 0.44. That supports a large change's direction, and not its size. The other quantities are unchecked. No measured shift was compared for Ce. No measured shift was compared for Pm.", "limits": "There is no silicon channel, gate metal or fixed charge, and the layer was put at the interface by hand. The potentials have no explicit long-range electrostatics. PET-MAD's energies favour large dipoles more than r²SCAN's do, so it probably exaggerates differences between layers. The slab's free faces can set its gap. The melt's height is fixed by an assumed volume for each oxide, which the added thickness mostly repeats.", "note": "This is one small glass. Its step scatters from glass to glass by 0.6 to 1.2 V, depending on the layer, so only the mean of many is a prediction. A state's shares are as our DFT code divides it among the atoms, and another division would give other shares.", "caution": "Some of these results are doubtful; see the notes after them.", "zero_of_the_shifts": "The blank only adds HfO₂ to HfO₂, which should shift nothing, yet its vacuum step lies 0.26 ± 0.05 V from that of the stack with no layer, for an unknown cause. So the zero of these shifts is unsure by about that much, and those from the blank were mostly more negative than the measured ones.", "threshold_shift_of_all_cells_V": {"mean": -0.546, "standard_error": 0.064, "cells": 127, "mean_from_the_stack_with_no_layer": -0.279}, "r2SCAN": {"vacuum_step_hafnia_less_silica_eV": -0.958, "slab_gap_eV": 1.221, "highest_filled_state_shares": {"O": 0.95, "Si": 0.0, "Hf": 0.04, "Ce": 0.0, "Pm": 0.0}, "lowest_empty_state_shares": {"O": 0.04, "Si": 0.0, "Hf": 0.0, "Ce": 0.96, "Pm": 0.0}, "threshold_shift_V": -0.47, "largest_force_left_eV_per_angstrom": 0.094, "dopants": {"Ce": {"effective_coordination_number": 4.3, "oxygen_bond_angstrom": 2.204, "share_of_its_oxygens_on_Si": 0.4, "share_of_its_oxygens_on_Hf": 0.5}, "Pm": {"effective_coordination_number": 5.52, "oxygen_bond_angstrom": 2.356, "share_of_its_oxygens_on_Si": 0.44, "share_of_its_oxygens_on_Hf": 0.48}}, "Si_O_Si_bridges": 42, "oxygens_on_one_Si": 12, "O_O_bonds": 0}, "structure_from_the_learned_potentials": {"cell_angstrom": [10.5, 10.5, 29.0], "elements": "O Si Si Si O O O Si O O O Si Si O Si O Si Si Si O Si O O Si O O O Si Si O O O O O Si O O Si O O Si O O O O Si O O Si O O O O Si O Si O O O Si Si O O Si O O O O O O O O O O O O O O O Hf O O O Hf O O O Hf O O Hf O Hf O O O O Hf O O O Hf O O Hf O O Hf Hf Hf O O O Hf O Hf O O O O O Hf Hf Hf Hf O O O Hf Hf O O Hf O O O Hf Hf Hf O Hf O O O O Ce Pm Pm O O O Pm Pm O O O Pm O O Ce O O Pm O O", "tags": "001111000001101110010001101001100011101001111100110101001111100011011110122121111112121212212111211222211221211221212212121221111222122211212221111111111111111111111", "positions_angstrom": [[3.377, 3.662, 5.696], [4.443, 4.417, 6.68], [7.231, 6.669, 8.823], [8.917, 8.29, 12.38], [7.829, 7.104, 12.417], [1.919, 6.073, 10.98], [4.053, 10.207, 8.145], [3.452, 9.07, 7.142], [10.32, 10.194, 5.51], [0.429, 7.787, 6.793], [9.6, 4.135, 7.008], [3.718, 8.668, 11.842], [4.878, 0.144, 9.517], [0.727, 4.237, 5.052], [6.908, 3.738, 13.877], [4.794, 1.8, 9.683], [1.113, 7.478, 11.002], [1.226, 7.245, 8.142], [0.24, 4.218, 8.126], [4.192, 4.508, 10.722], [5.361, 7.169, 6.624], [0.87, 9.965, 7.965], [9.397, 2.346, 5.019], [6.815, 9.341, 15.715], [0.593, 1.086, 10.004], [4.699, 8.564, 6.238], [8.543, 2.313, 11.224], [9.644, 3.925, 5.421], [10.428, 0.563, 8.64], [2.07, 8.652, 11.607], [9.013, 10.41, 9.052], [4.219, 6.012, 6.557], [7.773, 5.666, 7.652], [6.551, 6.678, 5.632], [1.504, 1.954, 11.042], [6.182, 2.346, 13.529], [10.075, 3.734, 9.479], [0.819, 9.331, 6.465], [8.488, 3.325, 14.103], [2.749, 7.837, 7.98], [1.814, 3.294, 5.899], [8.105, 7.979, 9.223], [2.134, 1.149, 12.268], [5.336, 9.358, 16.458], [6.683, 4.82, 12.681], [3.414, 5.667, 11.622], [6.019, 4.172, 6.288], [0.948, 5.666, 8.238], [7.908, 9.51, 9.744], [6.452, 10.176, 9.471], [9.992, 1.498, 7.386], [10.289, 7.566, 11.905], [1.41, 1.772, 5.489], [3.962, 3.259, 9.663], [2.364, 9.515, 6.014], [7.235, 5.285, 6.142], [3.074, 5.168, 13.104], [2.477, 2.77, 10.051], [0.629, 7.836, 9.516], [9.578, 3.485, 11.004], [7.639, 5.662, 11.7], [4.112, 3.984, 8.205], [5.928, 7.349, 8.152], [10.37, 1.303, 5.805], [7.021, 5.832, 10.197], [0.515, 3.1, 11.764], [1.483, 3.366, 7.497], [8.283, 9.456, 11.361], [4.302, 9.802, 10.8], [9.086, 4.929, 11.575], [4.215, 7.123, 11.532], [8.346, 4.826, 5.026], [1.77, 4.684, 16.447], [3.275, 5.394, 22.164], [10.274, 0.143, 22.16], [8.511, 1.445, 20.283], [6.774, 7.921, 21.973], [6.888, 4.444, 18.182], [10.294, 6.759, 18.284], [3.24, 7.958, 19.796], [5.01, 6.919, 20.316], [1.456, 1.448, 20.318], [4.716, 9.38, 19.85], [10.275, 3.92, 23.549], [5.079, 1.543, 16.6], [8.523, 2.626, 23.92], [8.519, 4.021, 20.191], [1.524, 1.257, 22.443], [3.055, 9.514, 17.916], [5.024, 7.879, 23.929], [3.275, 3.919, 23.546], [8.58, 9.192, 19.952], [5.026, 1.256, 22.443], [0.873, 8.0, 15.313], [3.19, 2.728, 14.741], [7.669, 1.946, 17.962], [3.273, 2.668, 21.96], [8.601, 0.12, 18.491], [6.638, 10.143, 18.714], [1.528, 5.066, 23.98], [3.274, 0.141, 22.157], [8.524, 6.512, 22.46], [1.524, 2.626, 23.914], [4.674, 6.157, 16.251], [1.566, 5.314, 18.362], [8.525, 10.323, 23.977], [10.275, 5.396, 22.168], [6.542, 8.358, 19.873], [10.274, 9.176, 23.556], [1.479, 0.163, 18.639], [5.098, 1.989, 19.958], [5.025, 2.625, 23.915], [10.267, 2.671, 21.962], [8.565, 5.561, 18.799], [5.025, 5.065, 23.979], [10.339, 8.076, 19.872], [10.266, 7.923, 21.974], [8.522, 7.88, 23.935], [10.329, 1.449, 18.265], [6.773, 2.669, 21.961], [9.282, 9.118, 13.706], [8.524, 1.259, 22.446], [6.988, 2.8, 19.647], [5.027, 6.508, 22.457], [6.776, 3.918, 23.548], [1.538, 9.27, 20.073], [2.422, 10.332, 15.298], [1.492, 6.7, 20.34], [4.771, 0.212, 18.056], [3.275, 9.174, 23.552], [6.777, 5.394, 22.165], [1.526, 10.321, 23.974], [10.23, 2.831, 19.831], [5.024, 10.321, 23.975], [1.522, 7.88, 23.927], [8.526, 5.067, 23.981], [6.591, 6.138, 16.53], [3.12, 2.805, 19.858], [6.775, 9.174, 23.555], [10.073, 4.185, 18.23], [1.525, 6.509, 22.457], [6.776, 0.141, 22.16], [3.272, 7.919, 21.972], [8.658, 6.728, 20.389], [7.186, 7.753, 15.456], [1.13, 10.128, 13.826], [4.512, 0.831, 14.363], [1.514, 3.811, 14.077], [8.169, 9.805, 16.564], [2.715, 6.963, 18.099], [3.019, 1.531, 18.308], [3.222, 7.97, 16.02], [4.161, 3.746, 16.528], [10.364, 9.385, 18.068], [6.692, 10.235, 14.393], [1.393, 3.963, 19.969], [8.762, 3.268, 16.437], [3.47, 4.342, 18.68], [10.432, 1.244, 14.28], [9.617, 7.872, 16.25], [7.091, 7.158, 18.266], [6.503, 4.335, 15.358], [8.293, 1.024, 13.126], [8.664, 5.706, 16.524], [3.864, 9.114, 13.372]]}, "structure_after_r2SCAN": {"cell_angstrom": [10.5, 10.5, 29.0], "elements": "O Si Si Si O O O Si O O O Si Si O Si O Si Si Si O Si O O Si O O O Si Si O O O O O Si O O Si O O Si O O O O Si O O Si O O O O Si O Si O O O Si Si O O Si O O O O O O O O O O O O O O O Hf O O O Hf O O O Hf O O Hf O Hf O O O O Hf O O O Hf O O Hf O O Hf Hf Hf O O O Hf O Hf O O O O O Hf Hf Hf Hf O O O Hf Hf O O Hf O O O Hf Hf Hf O Hf O O O O Ce Pm Pm O O O Pm Pm O O O Pm O O Ce O O Pm O O", "tags": "001111000001101110010001101001100011101001111100110101001111100011011110122121111112121212212111211222211221211221212212121221111222122211212221111111111111111111111", "positions_angstrom": [[3.377, 3.662, 5.696], [4.443, 4.417, 6.68], [7.237, 6.681, 8.803], [8.924, 8.283, 12.308], [7.833, 7.1, 12.359], [1.936, 6.096, 10.862], [4.053, 10.207, 8.145], [3.452, 9.07, 7.142], [10.32, 10.194, 5.51], [0.429, 7.787, 6.793], [9.6, 4.135, 7.008], [3.696, 8.653, 11.815], [4.876, 0.138, 9.513], [0.727, 4.237, 5.052], [6.866, 3.624, 13.661], [4.78, 1.788, 9.697], [1.104, 7.476, 10.95], [1.226, 7.245, 8.142], [0.24, 4.218, 8.126], [4.188, 4.498, 10.715], [5.361, 7.169, 6.624], [0.87, 9.965, 7.965], [9.397, 2.346, 5.019], [6.817, 9.294, 15.349], [0.598, 1.055, 10.01], [4.699, 8.564, 6.238], [8.561, 2.252, 11.15], [9.644, 3.925, 5.421], [10.428, 0.563, 8.64], [2.055, 8.657, 11.55], [9.003, 10.421, 9.019], [4.219, 6.012, 6.557], [7.773, 5.666, 7.652], [6.551, 6.678, 5.632], [1.509, 1.966, 10.999], [6.184, 2.234, 13.258], [10.068, 3.71, 9.46], [0.819, 9.331, 6.465], [8.447, 3.227, 13.893], [2.749, 7.837, 7.98], [1.814, 3.294, 5.899], [8.115, 7.988, 9.198], [2.172, 1.17, 12.213], [5.342, 9.382, 16.089], [6.634, 4.806, 12.573], [3.379, 5.657, 11.578], [6.019, 4.172, 6.288], [0.948, 5.666, 8.238], [7.908, 9.518, 9.707], [6.447, 10.172, 9.457], [9.992, 1.498, 7.386], [10.288, 7.526, 11.864], [1.41, 1.772, 5.489], [3.961, 3.256, 9.654], [2.364, 9.515, 6.014], [7.235, 5.285, 6.142], [2.948, 5.155, 13.026], [2.458, 2.788, 10.003], [0.588, 7.861, 9.485], [9.564, 3.455, 10.976], [7.629, 5.656, 11.642], [4.112, 3.984, 8.205], [5.928, 7.349, 8.152], [10.37, 1.303, 5.805], [7.005, 5.84, 10.159], [0.513, 3.096, 11.728], [1.483, 3.366, 7.497], [8.313, 9.473, 11.321], [4.313, 9.785, 10.799], [9.061, 4.9, 11.534], [4.2, 7.112, 11.552], [8.346, 4.826, 5.026], [1.807, 4.562, 16.08], [3.298, 5.392, 21.736], [10.297, 0.141, 21.733], [8.541, 1.447, 19.864], [6.797, 7.92, 21.546], [6.919, 4.442, 17.798], [10.308, 6.751, 17.87], [3.28, 7.973, 19.372], [5.041, 6.91, 19.872], [1.473, 1.44, 19.879], [4.775, 9.391, 19.527], [10.298, 3.918, 23.122], [5.154, 1.58, 16.302], [8.546, 2.624, 23.493], [8.549, 4.02, 19.789], [1.547, 1.255, 22.015], [3.153, 9.453, 17.621], [5.046, 7.877, 23.501], [3.298, 3.917, 23.118], [8.639, 9.202, 19.538], [5.049, 1.254, 22.016], [0.977, 8.039, 15.078], [3.342, 2.674, 14.457], [7.696, 1.944, 17.571], [3.296, 2.666, 21.532], [8.638, 0.118, 18.085], [6.684, 10.146, 18.346], [1.551, 5.065, 23.552], [3.297, 0.139, 21.73], [8.547, 6.51, 22.033], [1.547, 2.624, 23.486], [4.684, 6.164, 15.863], [1.612, 5.289, 17.969], [8.548, 10.321, 23.549], [10.298, 5.394, 21.74], [6.583, 8.362, 19.482], [10.296, 9.174, 23.128], [1.517, 0.155, 18.184], [5.122, 1.938, 19.53], [5.047, 2.623, 23.488], [10.29, 2.67, 21.534], [8.592, 5.559, 18.423], [5.048, 5.064, 23.551], [10.382, 8.08, 19.459], [10.288, 7.921, 21.547], [8.545, 7.878, 23.508], [10.356, 1.438, 17.839], [6.796, 2.668, 21.533], [9.327, 9.116, 13.626], [8.547, 1.257, 22.018], [7.012, 2.8, 19.253], [5.05, 6.506, 22.029], [6.799, 3.916, 23.121], [1.549, 9.282, 19.642], [2.436, 10.427, 15.232], [1.526, 6.7, 19.908], [4.825, 0.238, 17.749], [3.298, 9.173, 23.125], [6.799, 5.393, 21.738], [1.549, 10.32, 23.546], [10.257, 2.815, 19.411], [5.046, 10.319, 23.547], [1.545, 7.878, 23.5], [8.549, 5.066, 23.553], [6.581, 6.109, 16.185], [3.138, 2.786, 19.439], [6.798, 9.172, 23.127], [10.095, 4.183, 17.825], [1.548, 6.507, 22.03], [6.798, 0.139, 21.733], [3.295, 7.917, 21.544], [8.68, 6.746, 19.975], [7.18, 7.715, 15.108], [1.18, 10.164, 13.727], [4.57, 0.799, 14.214], [1.56, 3.638, 13.938], [8.163, 9.763, 16.195], [2.73, 6.943, 17.675], [3.042, 1.514, 17.896], [3.298, 8.027, 15.732], [4.211, 3.766, 16.168], [10.388, 9.364, 17.614], [6.686, 10.176, 14.02], [1.422, 3.951, 19.556], [8.695, 3.328, 16.152], [3.511, 4.324, 18.275], [10.416, 1.267, 14.109], [9.635, 7.854, 15.909], [7.13, 7.153, 17.871], [6.458, 4.203, 15.147], [8.315, 1.003, 13.011], [8.678, 5.708, 16.112], [3.787, 9.107, 13.355]]}, "notes_on_the_results": {"known_limit": "Where our DFT code holds a lanthanide's 4f shell in the core, it uses pslibrary's PAW files with an added f projector. That projector was set by agreement with VASP, so a repeat in VASP isn't wholly independent. "}, "run_times": ["melt and quench of 2 cells with the learned potential PET-MAD, 64 runs (165 atoms): 2,588 to 6,067 s each on 4 vCPUs (AMD EPYC, Intel Xeon).", "r²SCAN relaxation in our DFT code, 128 runs (165 atoms): 529 to 2,604 s each on 16 vCPUs (AMD EPYC, Intel Xeon).", "HSE06 single point in our DFT code, 4 runs (165 atoms): 817 to 1,322 s each on 16 vCPUs (AMD EPYC, Intel Xeon)."]}